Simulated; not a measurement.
{"formula": "PtSb2", "space_group": "Pa-3", "property": "pair of antisites", "of": {"defect": "Pt and Sb on each other's sites", "charge": 0}, "method": {"name": "r²SCAN supercell, relaxed in a fixed cell", "program": "dft", "known_error": "It wasn't checked against measurement; in our tests larger cells changed it by up to 0.52 eV, and may change it by more where the two atoms aren't neighbours or leave their sites."}, "notes": ["Two nearby atoms of unlike elements, from among Pt and Sb, were exchanged in a supercell of 48 atoms that repeats every 11.3 Å, and all atoms were relaxed in the fixed cell.", "The values leave out spin–orbit coupling."], "caution": "The crystal's structure or ground state is in some doubt; see the notes after the results.", "structure": {"cell": {"a": 6.504}, "sites": [["Pt", "4a", 0, 0, 0], ["Sb", "8c", 0.3755, 0.3755, 0.3755]], "relaxed_in": "r²SCAN", "starting_structure": "a measured one from the Crystallography Open Database"}, "values": {"energy_to_exchange_two_nearby_atoms_eV": 3.79}, "ground_state": {"method": "r²SCAN", "program": "dft", "energy_above_hull_meV_per_atom": 0, "magnetic_order": "none"}, "notes_on_the_results": {"notes": ["The pair is Pt–Sb (2.70 Å), whose exchange takes 3.79 eV.", "The mean distance to the atoms that were nearest to each site goes from 2.70 to 2.89 Å with Sb on Pt's site (1 Pt and 5 Sb, which end at 2.67 to 3.02 Å) and from 2.72 to 2.66 Å with Pt on Sb's site (2 Sb and 2 Pt).", "A learned potential (PET-OMat) gave DFT its first guess, and found no other low minimum by pushing the atoms around this pair, leaving aside any in which it goes back.", "The remaining notes are on the crystal's structure and ground state.", "The ground state's bands, in r²SCAN, touch or overlap only slightly, and that functional can close a real gap."]}, "run_times": {"this_property": ["The learned potential PET-OMat, relaxations of a supercell with an antisite pair (48 atoms, 1 defect position): 26 s on 16 vCPUs (AMD EPYC).", "r²SCAN relaxation in a fixed cell, 2 runs (48 atoms, 3×3×3 k-mesh): 62 s (4 steps) and 3.4 min (5 steps) on 16 vCPUs.", "r²SCAN single point, 4 runs: from 7 s (12 atoms, 108 k-points) to 7.8 min (48 atoms, 3×3×3 k-mesh, spin-polarised) on 4 vCPUs (Intel Xeon 6975P-C), summing to 15 min.", "r²SCAN single point (48 atoms, 5×5×5 k-mesh): 4.1 min on 16 vCPUs (AMD EPYC).", "Together these used 3.4 vCPU-hours.", "Its runs, timed or not, include those on the perfect crystal."]}}